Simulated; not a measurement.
{"formula": "C16H21N3", "space_group": "Cc", "property": "Bader charges", "method": {"name": "r²SCAN+rVV10, with Bader's analysis of the density", "program": "our DFT code", "known_error": "In our tests on over 100 crystals, our DFT code's and VASP's mean charges of an element differed by 0.01 e in the median, and by about 0.3 e at most, in perchlorates, where our DFT code's match a calculation with all the electrons."}, "notes": ["Sites are numbered by element in the order of the structure's list, and are given only where an element's atoms differ by 0.05 e or more.", "A Bader charge is not an oxidation state: in a salt it's usually smaller, and in an alloy it also counts how the atoms share the space.", "Our own script averages the atoms' charges, and gives any maximum of the density on a bond between two like atoms of a non-metal or metalloid to those atoms.", "The remaining notes are on the crystal's structure and ground state.", "In a crystal of molecules, the gap in r²SCAN+rVV10 was typically 35 to 45% narrower than by G₀W₀ in our tests."], "values": {"mean_charges_e": {"C": 0.18, "H": 0.04, "N": -1.23}, "charges_of_unlike_sites_e": {"C1": 0.37, "C2": -0.05, "C3": 0.36, "C4": 0.53, "C5": -0.05, "C6": 0.39, "C7": 0.55, "C8": -0.02, "C9": 0.54, "C10": -0.02, "C11": -0.06, "C12": 0.54, "C13": -0.04, "C14": -0.04, "C15": -0.05, "C16": -0.03, "H1": 0.04, "H2": 0.09, "H3": 0.09, "H4": 0.0, "H5": -0.01, "H6": 0.01, "H7": 0.02, "H8": 0.08, "H9": 0.06, "H10": 0.0, "H11": 0.0, "H12": 0.1, "H13": 0.01, "H14": 0.01, "H15": 0.02, "H16": 0.01, "H17": 0.06, "H18": 0.03, "H19": 0.05, "H20": 0.03, "H21": 0.07, "N1": -1.07, "N2": -1.32, "N3": -1.3}, "mean_basin_volumes_Å3": {"C": 9.6, "H": 6.7, "N": 14.1}}, "structure": {"cell": {"a": 6.048, "b": 17.366, "c": 13.367, "beta": 99.56}, "sites": [["C", "4a", 0, 0.0341, 0], ["C", "4a", 0.0379, 0.3544, 0.3594], ["C", "4a", 0.0412, 0.0716, 0.6162], ["C", "4a", 0.0519, 0.2097, 0.1537], ["C", "4a", 0.1079, 0.3969, 0.2823], ["C", "4a", 0.1049, 0.0935, 0.4391], ["C", "4a", 0.1035, 0.099, 0.067], ["C", "4a", 0.2241, 0.1682, 0.4767], ["C", "4a", 0.2276, 0.1004, 0.6971], ["C", "4a", 0.2352, 0.0574, 0.3623], ["C", "4a", 0.2804, 0.2238, 0.1773], ["C", "4a", 0.3125, 0.165, 0.8486], ["C", "4a", 0.3358, 0.1082, 0.0876], ["C", "4a", 0.3647, 0.3882, 0.8871], ["C", "4a", 0.4254, 0.1716, 0.1429], ["C", "4a", 0.4513, 0.0804, 0.6998], ["H", "4a", 0.0172, 0.0491, 0.9223], ["H", "4a", 0.1055, 0.3205, 0.6578], ["H", "4a", 0.1542, 0.3368, 0.4262], ["H", "4a", 0.1362, 0.2002, 0.5285], ["H", "4a", 0.1495, 0.0078, 0.3237], ["H", "4a", 0.2334, 0.2052, 0.4115], ["H", "4a", 0.2569, 0.0994, 0.304], ["H", "4a", 0.2839, 0.4105, 0.2858], ["H", "4a", 0.2505, 0.1997, 0.9058], ["H", "4a", 0.2653, 0.3629, 0.9401], ["H", "4a", 0.278, 0.4398, 0.854], ["H", "4a", 0.3449, 0.2739, 0.2209], ["H", "4a", 0.3189, 0.4672, 0.5026], ["H", "4a", 0.3947, 0.1568, 0.5151], ["H", "4a", 0.3679, 0.3469, 0.8258], ["H", "4a", 0.4008, 0.0387, 0.3999], ["H", "4a", 0.4425, 0.0668, 0.0582], ["H", "4a", 0.4157, 0.3823, 0.0993], ["H", "4a", 0.4335, 0.2508, 0.6794], ["H", "4a", 0.4566, 0.474, 0.1524], ["H", "4a", 0.4979, 0.0473, 0.6379], ["N", "4a", 0.111, 0.0393, 0.526], ["N", "4a", 0.1598, 0.1429, 0.77], ["N", "4a", 0.4629, 0.351, 0.5998]], "relaxed_in": "r²SCAN+rVV10", "starting_structure": "a measured one from the Crystallography Open Database"}, "ground_state": {"method": "r²SCAN+rVV10", "program": "our DFT code", "energy_above_hull_meV_per_atom": 152, "magnetic_order": "none"}, "notes_on_the_results": {"notes": ["The basins leave out 3% of the cell, where the density is under 0.001 electrons per bohr³.", "The remaining notes are on the crystal's structure and ground state.", "Its volume ends 7% smaller than in the measured structure from which it began. The calculation leaves out thermal and zero-point expansion."]}, "run_times": {"this_property": ["Our DFT code, r²SCAN+rVV10 single point with Bader charges (80 atoms, 72 k-points): 47 s on 16 vCPUs (AMD EPYC)."]}}